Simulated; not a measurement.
{"formula": "Mg2NiPdGa4", "space_group": "Amm2", "property": "orbital make-up of the electronic states", "method": {"name": "r²SCAN, with Löwdin's projections of the states", "program": "our DFT code", "known_error": "In our tests on 61 crystals, our DFT code and VASP agreed within 0.05 eV on a centre and 1 point on a share nine times in ten, but another choice of orbitals often changes a share by 10 to 60% of itself, and typically moves a centre by 0.1 eV, or by 0.3 for an early metal's d and 0.7 for a metal's p."}, "notes": ["Our DFT code projects the states on free atoms' orbitals, made orthogonal by Löwdin's method, and our own script averages over energy, so counts and shares are approximate.", "A shell's centre is the mean energy of the middle 80% of its filled states, over all its element's atoms, and its marks are the means around their 10% and 90% points. Its count includes its share of the bonds, so a formally empty shell has one too.", "Energies are from the Fermi level, and states are counted down to −12 eV, or −17 for Ga 4s and Ga 4p. A shell may have gaps between its marks, so its centre is a mean and needn't be a level. Weight in a distant band can pull a mark far out, and the centre too.", "Densities of states are of both spins, and are converged to about 5%, except beside narrow peaks and in dips. Those at the Fermi level are averaged over about 0.1 eV, so beside a steep edge they take in its tail.", "The rest of the states lies in shells that aren't named, such as most elements' outer s, or in no orbital, as between the atoms. Most metals' empty p shells aren't projected on, so their neighbours' counts and shares take in part of that weight."], "values": {"filled_shells": {"Ni 3d": {"electrons_per_atom": 8.9, "centre_eV": -2.05, "lower_mark_eV": -3.2, "upper_mark_eV": -1.1}, "Pd 4d": {"electrons_per_atom": 9.4, "centre_eV": -3.97, "lower_mark_eV": -5.4, "upper_mark_eV": -2.5}, "Ga 4s": {"electrons_per_atom": 1.2, "centre_eV": -6.58, "lower_mark_eV": -9.7, "upper_mark_eV": -1.9}, "Ga 4p": {"electrons_per_atom": 2.5, "centre_eV": -3.5, "lower_mark_eV": -7.8, "upper_mark_eV": -0.6}}, "states_at_the_fermi_level_per_eV_per_atom": 0.31, "mean_states_per_eV_per_atom_in_ranges_from_the_fermi_level": {"−1.5 to 0 eV": 0.45, "−0.3 to 0 eV": 0.34, "0 to 0.3 eV": 0.27, "0 to 1.5 eV": 0.25}, "shares_at_the_fermi_level_percent": {"Ga 4p": 56, "Ni 3d": 16, "Ga 4s": 9, "Pd 4d": 6, "the rest": 13}, "states_at_the_fermi_level_per_eV_per_atom_of_its_element": {"Ni 3d": 0.38, "Pd 4d": 0.14, "Ga 4s": 0.055, "Ga 4p": 0.35}}, "structure": {"cell": {"a": 7.139, "b": 3.948, "c": 9.14}, "sites": [["Mg", "2a", 0, 0, 0], ["Mg", "2b", 0.5, 0, 0.1375], ["Ni", "2a", 0, 0, 0.2838], ["Pd", "2b", 0.5, 0, 0.8503], ["Ga", "4c", 0.1857, 0, 0.7097], ["Ga", "4c", 0.2897, 0, 0.425]], "relaxed_in": "r²SCAN", "starting_structure": "a calculated one from the Open Quantum Materials Database"}, "ground_state": {"method": "r²SCAN", "program": "our DFT code", "energy_above_hull_meV_per_atom": 9, "magnetic_order": "none"}, "notes_on_the_results": {"notes": ["Within 1.5 eV of the Fermi level the density of states, per eV and atom and averaged over about 0.1 eV, is highest (0.62) at the lower end of that range. Within 1.5 eV of the Fermi level it is lowest (0.18) at +1.45 eV."]}, "run_times": {"this_property": ["Our DFT code, r²SCAN single point with density of states (8 atoms, 500 k-points, 2,916-point k-mesh for the density of states): 42 s on 16 vCPUs (AMD EPYC)."]}}